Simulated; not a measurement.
{"formula": "Eu2BiFeO7", "space_group": "Imma", "property": "relaxed structure and formation energy", "method": {"name": "r²SCAN+U (U = 2.5 eV on Fe)", "program": "dft", "known_error": "On oxides and halides with a U in our tests, it missed measured formation enthalpies by 0.03 eV per atom and volumes by 1% on average. Its competing phases and elements may have used any of our builds. Put on one zero, their energies agreed within 0.13 meV per atom in nine of ten, but about one magnetic run in fifty ended in another state."}, "notes": ["A learned potential took the relaxation's first steps, and DFT finished it. No distortion of lower symmetry was looked for, except any that an order of spins or orbitals brings, so the crystal may be unstable against one.", "The values with spin–orbit coupling rest on a further run, with no atom moved and the spins started along c. All the others leave it out. In our tests on four compounds of Pb, formation energies lay 0.12 eV per atom below measured enthalpies on average without the coupling, and 0.03 below with it.", "The hull is built from a list of measured and predicted phases of these elements, in the same method. Most of those were relaxed by a learned potential and then loosely by DFT, which in a few left the potential's cell as it was.", "The energies of the metals with a U, and of O₂, F₂ and Cl₂, each have a shift that is fitted to measured formation enthalpies.", "A label such as Eu1 counts that element's sites, in the structure's order.", "Our list of phases has no other structure of this formula, so none was compared.", "r²SCAN can make the volume of a compound of divalent Eu 5% too small. It also binds trivalent Eu too weakly, by about 0.6 eV for each Eu atom beyond its usual error, in our test against measurement.", "r²SCAN+U can choose the wrong magnetic order, or give one to a crystal that really has none."], "caution": "Some of these results are doubtful; see the notes after them.", "values": {"formation_energy_eV_per_atom": -2.252, "energy_above_hull_meV_per_atom": 1, "band_gap_eV": 0.0, "states_at_fermi_level_per_eV_per_atom": 0.34, "unenhanced_sommerfeld_coefficient_mJ_per_K2_per_mol_of_atoms": 0.8, "density_g_per_cm3": 7.77, "volume_Å3_per_atom": 13.23, "magnetic_order": "ferromagnetic", "kind_of_order_is_decided_in_this_method": false, "net_moment_μB_per_formula_unit": 17.0, "formation_energy_with_spin_orbit_eV_per_atom": -2.22, "band_gap_with_spin_orbit_eV": 0.0, "states_at_fermi_level_with_spin_orbit_per_eV_per_atom": 0.35, "dimensions_of_bonding": 3, "is_polar": false, "nearest_neighbours_Å": {"Fe–O": 2.0, "Bi–O": 2.08, "Eu–O": 2.27}, "neighbours": {"Eu1 and Eu2": "8 O at 2.27 to 2.64 Å", "Bi": "6 O (4 at 2.08 and 2 at 2.12 Å) [BiO₆ octahedron, angles 81 to 99°]", "Fe": "6 O (2 at 2.00 and 4 at 2.04 Å) [FeO₆ octahedron, angles 81 to 99°]", "O1": "4 Eu (2 at 2.27 and 2 at 2.29 Å)", "O2": "2 Bi at 2.12 Å (125° apart) and 2 Eu at 2.48 Å", "O3": "2 Fe at 2.00 Å (135° apart) and 2 Eu at 2.64 Å", "O4": "1 Fe at 2.04 Å, 1 Bi at 2.08 Å (Fe–O–Bi 129°) and 2 Eu at 2.52 and 2.58 Å"}, "shortest_distances_of_other_pairs_Å": {"Eu–Eu": 3.68, "Eu–Bi": 3.68, "Fe–Fe": 3.68, "Eu–Fe": 3.72, "Bi–Fe": 3.72, "Bi–Bi": 3.76}, "lowest_mixture_of_other_formulas": [{"formula": "EuBiO4", "space_group": "P2_1/c", "share_of_atoms": 0.436, "formation_energy_eV_per_atom": -2.015, "structure_is_by_analogy": true}, {"formula": "Eu3Fe5O12", "space_group": "Ia-3d", "share_of_atoms": 0.364, "formation_energy_eV_per_atom": -2.333, "structure_is_from": "the Materials Project"}, {"formula": "Eu3BiO7", "space_group": "P-1", "share_of_atoms": 0.2, "formation_energy_eV_per_atom": -2.622, "structure_is_by_analogy": true}], "energy_above_that_mixture_meV_per_atom": 1}, "structure": {"cell": {"a": 7.367, "b": 7.516, "c": 10.51}, "sites": [["Eu", "4a", 0, 0, 0], ["Eu", "4c", 0.25, 0.25, 0.25], ["Bi", "4b", 0, 0, 0.5], ["Fe", "4d", 0.25, 0.25, 0.75], ["O", "4e", 0, 0.25, 0.1237], ["O", "4e", 0, 0.25, 0.4076], ["O", "4e", 0, 0.25, 0.8233], ["O", "16j", 0.2133, 0.0449, 0.6263]], "relaxed_in": "r²SCAN+U (U = 2.5 eV on Fe)", "before_relaxation": {"source": "a guess, made by putting other elements into another crystal's structure, and relaxing or resizing it with learned potentials", "space_group": "Imma", "cell": {"a": 7.35, "b": 7.51, "c": 10.514}, "sites": [["Eu", "4a", 0, 0, 0], ["Eu", "4c", 0.25, 0.25, 0.25], ["Bi", "4b", 0, 0, 0.5], ["Fe", "4d", 0.25, 0.25, 0.75], ["O", "4e", 0, 0.25, 0.1224], ["O", "4e", 0, 0.25, 0.4037], ["O", "4e", 0, 0.25, 0.8071], ["O", "16j", 0.2174, 0.0497, 0.6266]]}}, "notes_on_the_results": {"notes": ["The states at the Fermi level are averaged over about 0.1 eV. Its bands overlap so little that this average may be what gives it most of them, so they and the Sommerfeld coefficient are only rough.", "Through its 8 O, Eu1 shares edges with 6 Eu, 2 Bi and 4 Fe. Through its 8 O, Eu2 shares edges with 6 Eu, 4 Bi and 2 Fe. Through its 6 O, Bi shares edges with 6 Eu, and corners with 2 Bi (Bi–O–Bi 125°) and 4 Fe. Through its 6 O, Fe shares edges with 6 Eu, and corners with 4 Bi and 2 Fe (Fe–O–Fe 135°).", "The formation energy is relative to distorted bcc Eu (antiferromagnetic in r²SCAN), rhombohedral Bi, Fe's fitted energy and O₂'s fitted energy.", "Its Eu has a moment of about 6 μB, which marks it as trivalent, or nearly so. The real trivalent ion has no moment in its ground state, since its orbital moment, which is left out here, cancels its spin. r²SCAN+U also puts its one empty majority-spin 4f level at or just above the Fermi level, which closes any real gap or makes it far too narrow.", "The magnetic order is undecided, since the lowest states are too close to rank with confidence.", "Occupations of the d shells' natural orbitals, out of 1 for each spin, with U = 2.5 eV on Fe: Fe, majority 1.00 × 2, 0.99 × 2, 0.95 and minority 0.29, 0.25, 0.10, 0.09, 0.07.", "The electrons with a U may settle in several states, and this is the lowest that a search found in this cell.", "It has no gap, as the valence and conduction bands overlap, by at least 0.09 eV. r²SCAN puts europium's filled 4f states too high, which often closes a gap, and then makes its magnetic order unreliable. In that functional the crystal's electrons nearly fill whole bands, so the real one may well be a semiconductor."]}, "run_times": {"relaxation_and_ground_state": ["The learned potential PET-OMat, first guess at the structure, which DFT may not use (22 atoms): 9 s on 4 vCPUs (AMD EPYC).", "r²SCAN+U single point, 9 runs (22 atoms, spin-polarised): from 17 s (16 k-points, light settings) to 1.8 min (45 k-points) on 4 vCPUs (Intel Xeon), summing to 9.2 min.", "r²SCAN+U single point, 23 runs (spin-polarised): from 14 s (22 atoms, 5×5×5 k-mesh, light settings) to 2.2 min (44 atoms, 150 k-points) on 16 vCPUs, summing to 17 min.", "r²SCAN+U search for the lowest filling of the orbitals, 3 runs (22 atoms, 2×2×2 k-mesh, spin-polarised, light settings): 1.9 to 5.0 min each on 4 vCPUs (Intel Xeon), summing to 11 min.", "r²SCAN+U relaxation, 4 runs (spin-polarised): from 39 s (22 atoms, 5×5×5 k-mesh, 6 steps) to 3.0 min (44 atoms, 72 k-points, 6 steps) on 16 vCPUs (Intel Xeon), summing to 5.6 min.", "r²SCAN+U single point with band energies, 2 runs (22 atoms, 300 k-points, spin-polarised): 41 s (bands at 20 k-points) and 2.2 min (bands at 153 k-points) on 16 vCPUs (Intel Xeon).", "r²SCAN+U single point with density of states (22 atoms, 4×4×4 k-mesh, 8×8×8 k-mesh for the density of states, spin-polarised): 39 s on 16 vCPUs (Intel Xeon).", "r²SCAN+U+SOC single point with density of states (22 atoms, 4×4×4 k-mesh, 8×8×8 k-mesh for the density of states): 2.1 min on 16 vCPUs (Intel Xeon).", "Together these used 8.8 vCPU-hours."]}}